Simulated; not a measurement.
{"series": "Ions by the loss of Cl from MoOClX, in the gas", "what_changes": "the ligand X", "about": "These values are gathered from the members' own records, and the series may have further members that aren't given here. A pair of members is compared in the methods that have both. The methods disagree on it if two put it in opposite orders, each by more than any stated margin, and it's otherwise too close to tell if one is within that margin. Signs are counted likewise. A percentage is null where the mean size is within the margin. Agreement between methods doesn't show that they're right.", "quantities": [{"quantity": "the threshold at 0 K of dissociative attachment, with the electron on what is lost, in eV", "methods_and_checks": ["A threshold is the least energy that an electron has to bring for the parts at rest, with no barrier or resonance calculated, and a negative one means that the step gives out energy. Single points in PySCF, in a triple-zeta basis with diffuse functions (quadruple zeta for CCSD(T)), on ωB97X-D3(BJ) structures, with a shared spin–orbit shift and, unless the value is vertical, zero-point energy. A member may never have been made. Each ion has the lowest form that any start reached. Other isomers weren't searched for, and may lie lower. Thresholds of attachment aren't checked against measurements."], "members": [{"member": "e⁻ + Mo(O)HCl → Mo(O)H + Cl⁻ (X = H)", "ωB97M-V": 1.09, "PBE0-D3(BJ)": 1.12, "r²SCAN-D4": 1.14, "B2GP-PLYP-D3(BJ)": 1.22, "CCSD(T)": 1.16}, {"member": "e⁻ + Mo(O)MeCl → Mo(O)Me + Cl⁻ (X = Me)", "ωB97M-V": 1.08, "PBE0-D3(BJ)": 1.11, "r²SCAN-D4": 1.12, "B2GP-PLYP-D3(BJ)": 1.2, "CCSD(T)": 1.13}, {"member": "e⁻ + Mo(O)EtCl → Mo(O)Et + Cl⁻ (X = Et)", "note": "Mo(O)EtCl has 1 further Mo–C contact at a bonding distance (2.31 Å) and 1 further Mo–H contact at a bonding distance (1.81 Å). The methods disagree on the spin of Mo(O)EtCl: the triplet is lower in PBE0-D3(BJ) and r²SCAN-D4, by up to 0.09 eV. The relaxed Mo(O)EtCl is taken as the singlet in every method.", "ωB97M-V": 1.11, "PBE0-D3(BJ)": 1.0, "r²SCAN-D4": 0.99, "B2GP-PLYP-D3(BJ)": 1.27, "CCSD(T)": 1.19}, {"member": "e⁻ + MoOFCl → MoOF + Cl⁻ (X = F)", "ωB97M-V": 0.78, "PBE0-D3(BJ)": 0.8, "r²SCAN-D4": 0.83, "B2GP-PLYP-D3(BJ)": 0.86, "CCSD(T)": 0.76}, {"member": "e⁻ + MoOClBr → MoOBr + Cl⁻ (X = Br)", "ωB97M-V": 0.83, "PBE0-D3(BJ)": 0.87, "r²SCAN-D4": 0.89, "B2GP-PLYP-D3(BJ)": 0.96, "CCSD(T)": 0.84}, {"member": "e⁻ + MoOClI → MoOI + Cl⁻ (X = I)", "ωB97M-V": 0.86, "PBE0-D3(BJ)": 0.9, "r²SCAN-D4": 0.92, "B2GP-PLYP-D3(BJ)": 1.0, "CCSD(T)": 0.88}, {"member": "e⁻ + MoOCl(NH2) → MoO(NH2) + Cl⁻ (X = NH2, amido)", "note": "The singlet of MoOCl(NH2) lies too close to its triplet to be sure of its spin.", "ωB97M-V": 0.87, "PBE0-D3(BJ)": 0.88, "r²SCAN-D4": 0.88, "B2GP-PLYP-D3(BJ)": 0.95, "CCSD(T)": 0.86}, {"member": "e⁻ + MoOCl(NMe2) → MoO(NMe2) + Cl⁻ (X = NMe2, dimethylamido)", "note": "The singlet of MoOCl(NMe2) lies too close to its triplet to be sure of its spin.", "ωB97M-V": 0.89, "PBE0-D3(BJ)": 0.9, "r²SCAN-D4": 0.9, "B2GP-PLYP-D3(BJ)": 0.99, "CCSD(T)": 0.89}, {"member": "e⁻ + MoOCl(NEtMe) → MoO(NEtMe) + Cl⁻ (X = NEtMe, ethylmethylamido)", "note": "The singlet of MoOCl(NEtMe) lies too close to its triplet to be sure of its spin.", "ωB97M-V": 0.88, "PBE0-D3(BJ)": 0.89, "r²SCAN-D4": 0.89, "B2GP-PLYP-D3(BJ)": 0.98, "CCSD(T)": 0.88}, {"member": "e⁻ + MoOCl(NEt2) → MoO(NEt2) + Cl⁻ (X = NEt2, diethylamido)", "note": "The singlet of MoOCl(NEt2) lies too close to its triplet to be sure of its spin.", "ωB97M-V": 0.9, "PBE0-D3(BJ)": 0.9, "r²SCAN-D4": 0.89, "B2GP-PLYP-D3(BJ)": 0.99}, {"member": "e⁻ + MoOCl(OH) → MoO(OH) + Cl⁻ (X = OH, hydroxo)", "ωB97M-V": 0.76, "PBE0-D3(BJ)": 0.78, "r²SCAN-D4": 0.79, "B2GP-PLYP-D3(BJ)": 0.84, "CCSD(T)": 0.75}, {"member": "e⁻ + MoOCl(OMe) → MoO(OMe) + Cl⁻ (X = OMe, methoxo)", "ωB97M-V": 0.76, "PBE0-D3(BJ)": 0.77, "r²SCAN-D4": 0.79, "B2GP-PLYP-D3(BJ)": 0.84, "CCSD(T)": 0.74}, {"member": "e⁻ + MoOCl(OEt) → MoO(OEt) + Cl⁻ (X = OEt, ethoxo)", "ωB97M-V": 0.78, "PBE0-D3(BJ)": 0.79, "r²SCAN-D4": 0.8, "B2GP-PLYP-D3(BJ)": 0.86, "CCSD(T)": 0.77}, {"member": "e⁻ + MoOCl(OiPr) → MoO(OiPr) + Cl⁻ (X = OiPr, isopropoxo)", "ωB97M-V": 0.79, "PBE0-D3(BJ)": 0.8, "r²SCAN-D4": 0.82, "B2GP-PLYP-D3(BJ)": 0.88, "CCSD(T)": 0.78}, {"member": "e⁻ + MoOCl(OtBu) → MoO(OtBu) + Cl⁻ (X = OtBu, tert-butoxo)", "ωB97M-V": 0.79, "PBE0-D3(BJ)": 0.8, "r²SCAN-D4": 0.82, "B2GP-PLYP-D3(BJ)": 0.88}], "agreement": {"margin": 0.05, "all methods": {"on_each_member's_sign": {"agree": 15, "disagree": 0}, "on_each_pair's_order": {"agree": 67, "disagree": 1, "too_close_to_tell": 37}}, "PBE0-D3(BJ) against ωB97M-V": {"on_each_member's_sign": {"agree": 15, "disagree": 0}, "on_each_pair's_order": {"agree": 68, "disagree": 0, "too_close_to_tell": 37}, "mean_difference": 0.00933, "mean_absolute_difference_as_percent_of_the_mean_size": 2.7, "mean_absolute_difference_in_changes_between_members_as_percent_of_their_mean_size": 21.9}, "r²SCAN-D4 against ωB97M-V": {"on_each_member's_sign": {"agree": 15, "disagree": 0}, "on_each_pair's_order": {"agree": 67, "disagree": 0, "too_close_to_tell": 38}, "mean_difference": 0.02, "mean_absolute_difference_as_percent_of_the_mean_size": 4.3, "mean_absolute_difference_in_changes_between_members_as_percent_of_their_mean_size": 31.0}, "B2GP-PLYP-D3(BJ) against ωB97M-V": {"on_each_member's_sign": {"agree": 15, "disagree": 0}, "on_each_pair's_order": {"agree": 68, "disagree": 0, "too_close_to_tell": 37}, "mean_difference": 0.103, "mean_absolute_difference_as_percent_of_the_mean_size": 11.8, "mean_absolute_difference_in_changes_between_members_as_percent_of_their_mean_size": 21.9}, "CCSD(T) against ωB97M-V": {"on_each_member's_sign": {"agree": 13, "disagree": 0}, "on_each_pair's_order": {"agree": 52, "disagree": 0, "too_close_to_tell": 26}, "mean_difference": 0.0115, "mean_absolute_difference_as_percent_of_the_mean_size": 2.7, "mean_absolute_difference_in_changes_between_members_as_percent_of_their_mean_size": 26.0}}}, {"quantity": "the threshold at 0 K of dissociative ionisation, in eV", "methods_and_checks": ["A threshold is the least energy that an electron has to bring for the parts at rest, with no barrier or resonance calculated, and a negative one means that the step gives out energy. Single points in PySCF, in a triple-zeta basis with diffuse functions (quadruple zeta for CCSD(T)), on ωB97X-D3(BJ) structures, with a shared spin–orbit shift and, unless the value is vertical, zero-point energy. A member may never have been made. Each ion has the lowest form that any start reached. Other isomers weren't searched for, and may lie lower. The check that follows covers only the members that are marked as within it. On 16 measured thresholds of dissociative ionisation (of halomethanes, three hydrides and three carbonyls), ωB97M-V is off by a mean of 0.25 eV (2.1%), which passes the limit of 3% that was set beforehand, as do its trends."], "members": [{"member": "e⁻ + Mo(O)HCl → Mo(O)H⁺ + Cl + 2 e⁻ (X = H)", "ωB97M-V": 12.54, "PBE0-D3(BJ)": 12.59, "r²SCAN-D4": 12.73, "B2GP-PLYP-D3(BJ)": 12.51, "CCSD(T)": 12.51}, {"member": "e⁻ + Mo(O)MeCl → Mo(O)Me⁺ + Cl + 2 e⁻ (X = Me)", "ωB97M-V": 12.18, "PBE0-D3(BJ)": 12.19, "r²SCAN-D4": 12.28, "B2GP-PLYP-D3(BJ)": 12.13, "CCSD(T)": 12.17}, {"member": "e⁻ + Mo(O)EtCl → Mo(O)Et⁺ (rearranged) + Cl + 2 e⁻ (X = Et)", "note": "Mo(O)EtCl has 1 further Mo–C contact at a bonding distance (2.31 Å) and 1 further Mo–H contact at a bonding distance (1.81 Å). Mo(O)Et⁺ has 1 new Mo–H contact at a bonding distance (1.86 Å). So this value isn't comparable with an intact ion's. The methods disagree on the spin of Mo(O)EtCl: the triplet is lower in PBE0-D3(BJ) and r²SCAN-D4, by up to 0.09 eV. The relaxed Mo(O)EtCl is taken as the singlet in every method. The methods disagree on the spin of Mo(O)Et⁺: the triplet is lower in PBE0-D3(BJ) and r²SCAN-D4, by up to 0.12 eV. The relaxed Mo(O)Et⁺ is taken as the singlet in every method.", "ωB97M-V": 11.73, "PBE0-D3(BJ)": 11.83, "r²SCAN-D4": 11.9, "B2GP-PLYP-D3(BJ)": 11.82, "CCSD(T)": 11.86}, {"member": "e⁻ + MoOFCl → MoOF⁺ + Cl + 2 e⁻ (X = F)", "ωB97M-V": 12.76, "PBE0-D3(BJ)": 12.85, "r²SCAN-D4": 13.01, "B2GP-PLYP-D3(BJ)": 12.78, "CCSD(T)": 12.82}, {"member": "e⁻ + MoOClBr → MoOBr⁺ + Cl + 2 e⁻ (X = Br)", "ωB97M-V": 12.58, "PBE0-D3(BJ)": 12.6, "r²SCAN-D4": 12.7, "B2GP-PLYP-D3(BJ)": 12.54, "CCSD(T)": 12.59}, {"member": "e⁻ + MoOCl(NH2) → MoO(NH2)⁺ + Cl + 2 e⁻ (X = NH2, amido)", "note": "The singlet of MoOCl(NH2) lies too close to its triplet to be sure of its spin.", "ωB97M-V": 11.99, "PBE0-D3(BJ)": 12.04, "r²SCAN-D4": 12.18, "B2GP-PLYP-D3(BJ)": 11.98, "CCSD(T)": 12.05}, {"member": "e⁻ + MoOCl(NMe2) → MoO(NMe2)⁺ + Cl + 2 e⁻ (X = NMe2, dimethylamido)", "note": "The singlet of MoOCl(NMe2) lies too close to its triplet to be sure of its spin.", "ωB97M-V": 11.59, "PBE0-D3(BJ)": 11.61, "r²SCAN-D4": 11.73, "B2GP-PLYP-D3(BJ)": 11.56, "CCSD(T)": 11.64}, {"member": "e⁻ + MoOCl(NEtMe) → MoO(NEtMe)⁺ + Cl + 2 e⁻ (X = NEtMe, ethylmethylamido)", "note": "The singlet of MoOCl(NEtMe) lies too close to its triplet to be sure of its spin.", "ωB97M-V": 11.52, "PBE0-D3(BJ)": 11.52, "r²SCAN-D4": 11.66, "B2GP-PLYP-D3(BJ)": 11.49, "CCSD(T)": 11.57}, {"member": "e⁻ + MoOCl(NEt2) → MoO(NEt2)⁺ (rearranged) + Cl + 2 e⁻ (X = NEt2, diethylamido)", "note": "MoO(NEt2)⁺ has 1 new Mo–C contact at a bonding distance (2.55 Å). So this value isn't comparable with an intact ion's. The singlet of MoOCl(NEt2) lies too close to its triplet to be sure of its spin.", "ωB97M-V": 11.13, "PBE0-D3(BJ)": 11.12, "r²SCAN-D4": 11.23, "B2GP-PLYP-D3(BJ)": 11.1}, {"member": "e⁻ + MoOCl(OH) → MoO(OH)⁺ + Cl + 2 e⁻ (X = OH, hydroxo)", "ωB97M-V": 12.21, "PBE0-D3(BJ)": 12.27, "r²SCAN-D4": 12.43, "B2GP-PLYP-D3(BJ)": 12.21, "CCSD(T)": 12.27}, {"member": "e⁻ + MoOCl(OMe) → MoO(OMe)⁺ + Cl + 2 e⁻ (X = OMe, methoxo)", "ωB97M-V": 11.96, "PBE0-D3(BJ)": 12.0, "r²SCAN-D4": 12.11, "B2GP-PLYP-D3(BJ)": 11.91, "CCSD(T)": 11.99}, {"member": "e⁻ + MoOCl(OEt) → MoO(OEt)⁺ + Cl + 2 e⁻ (X = OEt, ethoxo)", "ωB97M-V": 11.88, "PBE0-D3(BJ)": 11.91, "r²SCAN-D4": 12.01, "B2GP-PLYP-D3(BJ)": 11.83, "CCSD(T)": 11.91}, {"member": "e⁻ + MoOCl(OiPr) → MoO(OiPr)⁺ + Cl + 2 e⁻ (X = OiPr, isopropoxo)", "ωB97M-V": 11.82, "PBE0-D3(BJ)": 11.84, "r²SCAN-D4": 11.93, "B2GP-PLYP-D3(BJ)": 11.76, "CCSD(T)": 11.85}, {"member": "e⁻ + MoOCl(OtBu) → MoO(OtBu)⁺ + Cl + 2 e⁻ (X = OtBu, tert-butoxo)", "ωB97M-V": 11.77, "PBE0-D3(BJ)": 11.78, "r²SCAN-D4": 11.87, "B2GP-PLYP-D3(BJ)": 11.71}], "agreement": {"margin": 0.05, "all methods": {"on_each_member's_sign": {"agree": 14, "disagree": 0}, "on_each_pair's_order": {"agree": 84, "disagree": 1, "too_close_to_tell": 6}}, "PBE0-D3(BJ) against ωB97M-V": {"on_each_member's_sign": {"agree": 14, "disagree": 0}, "on_each_pair's_order": {"agree": 85, "disagree": 0, "too_close_to_tell": 6}, "mean_difference": 0.035, "mean_absolute_difference_as_percent_of_the_mean_size": 0.3, "mean_absolute_difference_in_changes_between_members_as_percent_of_their_mean_size": 7.1}, "r²SCAN-D4 against ωB97M-V": {"on_each_member's_sign": {"agree": 14, "disagree": 0}, "on_each_pair's_order": {"agree": 85, "disagree": 0, "too_close_to_tell": 6}, "mean_difference": 0.151, "mean_absolute_difference_as_percent_of_the_mean_size": 1.3, "mean_absolute_difference_in_changes_between_members_as_percent_of_their_mean_size": 10.4}, "B2GP-PLYP-D3(BJ) against ωB97M-V": {"on_each_member's_sign": {"agree": 14, "disagree": 0}, "on_each_pair's_order": {"agree": 84, "disagree": 1, "too_close_to_tell": 6}, "mean_difference": -0.0236, "mean_absolute_difference_as_percent_of_the_mean_size": 0.3, "mean_absolute_difference_in_changes_between_members_as_percent_of_their_mean_size": 7.8}, "CCSD(T) against ωB97M-V": {"on_each_member's_sign": {"agree": 12, "disagree": 0}, "on_each_pair's_order": {"agree": 61, "disagree": 0, "too_close_to_tell": 5}, "mean_difference": 0.0392, "mean_absolute_difference_as_percent_of_the_mean_size": 0.4, "mean_absolute_difference_in_changes_between_members_as_percent_of_their_mean_size": 9.5}}}, {"quantity": "the threshold at 0 K of dissociative attachment, with the electron on what remains, in eV", "methods_and_checks": ["A threshold is the least energy that an electron has to bring for the parts at rest, with no barrier or resonance calculated, and a negative one means that the step gives out energy. Single points in PySCF, in a triple-zeta basis with diffuse functions (quadruple zeta for CCSD(T)), on ωB97X-D3(BJ) structures, with a shared spin–orbit shift and, unless the value is vertical, zero-point energy. A member may never have been made. Each ion has the lowest form that any start reached. Other isomers weren't searched for, and may lie lower. Thresholds of attachment aren't checked against measurements."], "members": [{"member": "e⁻ + Mo(O)HCl → Mo(O)H⁻ + Cl (X = H)", "note": "The triplet of Mo(O)H⁻ lies too close to its quintet to be sure of its spin.", "ωB97M-V": 3.49, "PBE0-D3(BJ)": 3.43, "r²SCAN-D4": 3.43, "B2GP-PLYP-D3(BJ)": 3.66, "CCSD(T)": 3.49}, {"member": "e⁻ + Mo(O)MeCl → Mo(O)Me⁻ + Cl (X = Me)", "note": "The methods disagree on the spin of Mo(O)Me⁻: the quintet is lower in PBE0-D3(BJ) and r²SCAN-D4, by up to 0.16 eV. The relaxed Mo(O)Me⁻ is taken as the triplet in every method. In the reference determinant of B2GP-PLYP-D3(BJ), Mo(O)Me⁻ is a mixture of spins (⟨S²⟩ is 2.21, against 2.00 for a pure triplet), which makes B2GP-PLYP-D3(BJ) less sure.", "ωB97M-V": 3.59, "PBE0-D3(BJ)": 3.75, "r²SCAN-D4": 3.82, "B2GP-PLYP-D3(BJ)": 3.73, "CCSD(T)": 3.51}, {"member": "e⁻ + Mo(O)EtCl → Mo(O)Et⁻ + Cl (X = Et)", "note": "Mo(O)EtCl has 1 further Mo–C contact at a bonding distance (2.31 Å) and 1 further Mo–H contact at a bonding distance (1.81 Å). The methods disagree on the spin of Mo(O)EtCl: the triplet is lower in PBE0-D3(BJ) and r²SCAN-D4, by up to 0.09 eV. The relaxed Mo(O)EtCl is taken as the singlet in every method. The methods disagree on the spin of Mo(O)Et⁻: the quintet is lower in PBE0-D3(BJ) and r²SCAN-D4, by up to 0.18 eV. The relaxed Mo(O)Et⁻ is taken as the triplet in every method. Its own record has more doubts.", "ωB97M-V": 3.67, "PBE0-D3(BJ)": 3.71, "r²SCAN-D4": 3.78, "B2GP-PLYP-D3(BJ)": 3.85, "CCSD(T)": 3.63}, {"member": "e⁻ + MoOFCl → MoOF⁻ + Cl (X = F)", "ωB97M-V": 2.99, "PBE0-D3(BJ)": 3.19, "r²SCAN-D4": 3.31, "B2GP-PLYP-D3(BJ)": 3.08, "CCSD(T)": 2.92}, {"member": "e⁻ + MoOClBr → MoOBr⁻ + Cl (X = Br)", "note": "The methods disagree on the spin of MoOBr⁻: the quintet is lower in PBE0-D3(BJ) and r²SCAN-D4, by up to 0.18 eV. The relaxed MoOBr⁻ is taken as the triplet in every method.", "ωB97M-V": 2.86, "PBE0-D3(BJ)": 3.06, "r²SCAN-D4": 3.16, "B2GP-PLYP-D3(BJ)": 2.97, "CCSD(T)": 2.82}, {"member": "e⁻ + MoOCl(NH2) → MoO(NH2)⁻ + Cl (X = NH2, amido)", "note": "The singlet of MoOCl(NH2) lies too close to its triplet to be sure of its spin. In the reference determinant of B2GP-PLYP-D3(BJ), MoO(NH2)⁻ is a mixture of spins (⟨S²⟩ is 2.26, against 2.00 for a pure triplet), which makes B2GP-PLYP-D3(BJ) less sure.", "ωB97M-V": 3.51, "PBE0-D3(BJ)": 3.69, "r²SCAN-D4": 3.8, "B2GP-PLYP-D3(BJ)": 3.64, "CCSD(T)": 3.43}, {"member": "e⁻ + MoOCl(NMe2) → MoO(NMe2)⁻ + Cl (X = NMe2, dimethylamido)", "note": "The singlet of MoOCl(NMe2) lies too close to its triplet to be sure of its spin. In the reference determinant of B2GP-PLYP-D3(BJ), MoO(NMe2)⁻ is a mixture of spins (⟨S²⟩ is 2.22, against 2.00 for a pure triplet), which makes B2GP-PLYP-D3(BJ) less sure.", "ωB97M-V": 3.63, "PBE0-D3(BJ)": 3.8, "r²SCAN-D4": 3.88, "B2GP-PLYP-D3(BJ)": 3.77, "CCSD(T)": 3.57}, {"member": "e⁻ + MoOCl(NEtMe) → MoO(NEtMe)⁻ + Cl (X = NEtMe, ethylmethylamido)", "note": "The singlet of MoOCl(NEtMe) lies too close to its triplet to be sure of its spin. In the reference determinant of B2GP-PLYP-D3(BJ), MoO(NEtMe)⁻ is a mixture of spins (⟨S²⟩ is 2.21, against 2.00 for a pure triplet), which makes B2GP-PLYP-D3(BJ) less sure.", "ωB97M-V": 3.63, "PBE0-D3(BJ)": 3.8, "r²SCAN-D4": 3.87, "B2GP-PLYP-D3(BJ)": 3.78, "CCSD(T)": 3.57}, {"member": "e⁻ + MoOCl(NEt2) → MoO(NEt2)⁻ + Cl (X = NEt2, diethylamido)", "note": "The singlet of MoOCl(NEt2) lies too close to its triplet to be sure of its spin. In the reference determinant of B2GP-PLYP-D3(BJ), MoO(NEt2)⁻ is a mixture of spins (⟨S²⟩ is 2.20, against 2.00 for a pure triplet), which makes B2GP-PLYP-D3(BJ) less sure.", "ωB97M-V": 3.64, "PBE0-D3(BJ)": 3.82, "r²SCAN-D4": 3.88, "B2GP-PLYP-D3(BJ)": 3.79}, {"member": "e⁻ + MoOCl(OH) → MoO(OH)⁻ + Cl (X = OH, hydroxo)", "ωB97M-V": 3.28, "PBE0-D3(BJ)": 3.47, "r²SCAN-D4": 3.59, "B2GP-PLYP-D3(BJ)": 3.37, "CCSD(T)": 3.21}, {"member": "e⁻ + MoOCl(OMe) → MoO(OMe)⁻ + Cl (X = OMe, methoxo)", "ωB97M-V": 3.3, "PBE0-D3(BJ)": 3.5, "r²SCAN-D4": 3.63, "B2GP-PLYP-D3(BJ)": 3.41, "CCSD(T)": 3.24}, {"member": "e⁻ + MoOCl(OEt) → MoO(OEt)⁻ + Cl (X = OEt, ethoxo)", "ωB97M-V": 3.32, "PBE0-D3(BJ)": 3.52, "r²SCAN-D4": 3.63, "B2GP-PLYP-D3(BJ)": 3.45, "CCSD(T)": 3.27}, {"member": "e⁻ + MoOCl(OiPr) → MoO(OiPr)⁻ + Cl (X = OiPr, isopropoxo)", "ωB97M-V": 3.32, "PBE0-D3(BJ)": 3.54, "r²SCAN-D4": 3.66, "B2GP-PLYP-D3(BJ)": 3.46, "CCSD(T)": 3.27}, {"member": "e⁻ + MoOCl(OtBu) → MoO(OtBu)⁻ + Cl (X = OtBu, tert-butoxo)", "ωB97M-V": 3.31, "PBE0-D3(BJ)": 3.54, "r²SCAN-D4": 3.65, "B2GP-PLYP-D3(BJ)": 3.45}], "agreement": {"margin": 0.05, "all methods": {"on_each_member's_sign": {"agree": 14, "disagree": 0}, "on_each_pair's_order": {"agree": 62, "disagree": 9, "too_close_to_tell": 20}}, "PBE0-D3(BJ) against ωB97M-V": {"on_each_member's_sign": {"agree": 14, "disagree": 0}, "on_each_pair's_order": {"agree": 64, "disagree": 4, "too_close_to_tell": 23}, "mean_difference": 0.163, "mean_absolute_difference_as_percent_of_the_mean_size": 5.0, "mean_absolute_difference_in_changes_between_members_as_percent_of_their_mean_size": 25.9}, "r²SCAN-D4 against ωB97M-V": {"on_each_member's_sign": {"agree": 14, "disagree": 0}, "on_each_pair's_order": {"agree": 63, "disagree": 5, "too_close_to_tell": 23}, "mean_difference": 0.254, "mean_absolute_difference_as_percent_of_the_mean_size": 7.7, "mean_absolute_difference_in_changes_between_members_as_percent_of_their_mean_size": 38.5}, "B2GP-PLYP-D3(BJ) against ωB97M-V": {"on_each_member's_sign": {"agree": 14, "disagree": 0}, "on_each_pair's_order": {"agree": 71, "disagree": 0, "too_close_to_tell": 20}, "mean_difference": 0.134, "mean_absolute_difference_as_percent_of_the_mean_size": 3.9, "mean_absolute_difference_in_changes_between_members_as_percent_of_their_mean_size": 11.0}, "CCSD(T) against ωB97M-V": {"on_each_member's_sign": {"agree": 12, "disagree": 0}, "on_each_pair's_order": {"agree": 53, "disagree": 0, "too_close_to_tell": 13}, "mean_difference": -0.055, "mean_absolute_difference_as_percent_of_the_mean_size": 1.6, "mean_absolute_difference_in_changes_between_members_as_percent_of_their_mean_size": 8.2}}}]}